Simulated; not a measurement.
{"formula": "V2Co3Pt", "space_group": "Cmmm", "property": "altermagnetism and spin splitting", "method": {"name": "r²SCAN", "program": "dft", "known_error": "Its classing of a given order agreed with a second analysis for all 137 antiferromagnets in our tests, so it is as sure as the calculated order and structure."}, "notes": ["The values leave out spin–orbit coupling.", "The remaining notes are on the crystal's structure and ground state.", "r²SCAN puts the magnetic metals Cr, Fe and Co too low in energy beside many of their compounds, so one that has been made can seem unstable, most of all where that element is among its competing phases.", "r²SCAN can give a metal moments that are too large, or that the real one lacks, and can choose the wrong order."], "values": {"is_altermagnet": false, "largest_spin_moment_within_a_sphere_μB": 1.54}, "structure": {"cell": {"a": 3.807, "b": 11.22, "c": 3.427}, "sites": [["V", "4i", 0, 0.3356, 0], ["Co", "2c", 0.5, 0, 0.5], ["Co", "4j", 0, 0.1715, 0.5], ["Pt", "2a", 0, 0, 0]], "relaxed_in": "r²SCAN", "starting_structure": "a calculated one from the Alexandria database"}, "ground_state": {"method": "r²SCAN", "program": "dft", "energy_above_hull_meV_per_atom": 126, "magnetic_order": "antiferromagnetic"}, "notes_on_the_results": {"notes": ["In the calculated order, spins are opposed in all of the Co2–Co2 pairs at 2.59 Å and in none of the Co1–Co2 pairs at 2.71 Å. An element's sites are numbered as they come in the structure. The real crystal's pattern can be another.", "It isn't an altermagnet, since a translation takes one spin's atoms to the other's, which makes the two spins' bands the same at every k-point. None of the orders that were searched is one."]}}